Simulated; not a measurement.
{"formula": "CaBiO2Cl", "space_group": "P2_1/m", "property": "electric field gradients and quadrupole couplings", "method": {"name": "r²SCAN", "program": "dft", "known_error": "In our tests on 74 crystals, 83 quadrupole couplings of various elements lay typically 10% from the measured ones, and within 25% four times in five, though small ones can be far off."}, "notes": ["The gradients are for atoms at rest. Vzz is the tensor's principal value of largest size. A coupling is the size of eQVzz/h, for the isotope's tabulated quadrupole moment Q (Stone, IAEA, INDC(NDS)-0833, 2021, and for Bi arXiv:2503.19488). A site's number counts its element's sites in the structure's order. The gradients are calculated with harder PAW data than usual, which can change the gradients at elements other than Bi by about a tenth.", "Spin–orbit coupling is left out, which can move the gradients at and beside Bi. In our tests it moved some heavy elements' by next to nothing, and Bi's in Bi₂Se₃ by over half.", "The remaining notes are on the crystal's structure and ground state.", "With spin–orbit coupling a gap in r²SCAN is usually too narrow, so it needn't be nearer the real one than the gap without."], "values": {"sites": {"Ca": {"Vzz_1e21_V_per_m2": 2.68, "asymmetry": 0.76, "isotope": "43Ca", "quadrupole_coupling_size_MHz": 2.64, "highest_NQR_line_MHz": 0.531}, "Bi": {"Vzz_1e21_V_per_m2": -58.6, "asymmetry": 0.37, "Vzz_axis": "at 30° to its shortest bond (to O)", "isotope": "209Bi", "quadrupole_coupling_size_MHz": 598, "highest_NQR_line_MHz": 98.6}, "O1": {"Vzz_1e21_V_per_m2": -4.99, "asymmetry": 0.21, "isotope": "17O", "quadrupole_coupling_size_MHz": 3.09, "highest_NQR_line_MHz": 0.919}, "O2": {"Vzz_1e21_V_per_m2": 6.97, "asymmetry": 0.32, "isotope": "17O", "quadrupole_coupling_size_MHz": 4.31, "highest_NQR_line_MHz": 1.27}, "Cl": {"Vzz_1e21_V_per_m2": -0.88, "asymmetry": 0.31, "isotope": "35Cl", "quadrupole_coupling_size_MHz": 1.74, "highest_NQR_line_MHz": 0.882}}}, "structure": {"cell": {"a": 6.432, "b": 4.106, "c": 7.758, "beta": 104.89}, "sites": [["Ca", "2e", 0.1727, 0.25, 0.4219], ["Bi", "2e", 0.1769, 0.25, 0.9076], ["O", "2e", 0.9725, 0.25, 0.098], ["O", "2e", 0.9906, 0.25, 0.6454], ["Cl", "2e", 0.5593, 0.25, 0.3187]], "relaxed_in": "r²SCAN", "starting_structure": "a calculated one from the Materials Project"}, "ground_state": {"method": "r²SCAN", "program": "dft", "energy_above_hull_meV_per_atom": 0, "magnetic_order": "none"}, "notes_on_the_results": {"notes": ["By Löwdin's projections, Bi's p orbital along the axis of Vzz holds 0.73 electrons, and the two across it 0.54 each on average. These counts move charge from anions to cations, so they compare only between sites with like neighbours, and to about 0.03 electron. In our tests an imbalance of under 0.2 electron followed the gradient poorly.", "The remaining notes are on the crystal's structure and ground state.", "Without spin–orbit coupling, a wide gap in r²SCAN of an oxide of Bi is typically within about 10% of the measured edge of absorption."]}, "run_times": {"this_property": ["r²SCAN single point with electric field gradients (10 atoms, 200 k-points, 800 eV cutoff): 30 s on 4 vCPUs (AMD EPYC).", "r²SCAN single point (10 atoms, 200 k-points): 17 s on 4 vCPUs (AMD EPYC).", "Together these used 3.1 vCPU-minutes."]}}